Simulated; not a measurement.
{"title": "NF₃ breaking the Si–O back bond of (*O)₂SiF₂, on α-cristobalite SiO₂(101) with 4.9 F per nm² (after 1 HF)", "sort": "cleavage of a back bond", "process": "chemical etching, by neutral molecules or atoms in a vacuum, with no ions, light or solvent", "equation": "(*O)₂SiF₂ + NF₃(g) → (*O)SiF₃ + *ONF₂", "notation": "A star marks an atom that is bound to the rest of the solid, a dot a dangling bond, and (g) one molecule or atom in the gas.", "surface": "α-cristobalite SiO₂(101) with 4.9 F per nm². The surface had already been through (*O)₃SiF + HF(g) → (*O)₂SiF₂ + *OH. Each earlier step gave the lowest such product that a search found, whatever its barrier.", "molecules": ["NF₃, nitrogen trifluoride"], "series": [{"series": "A molecule breaks one of a surface atom's bonds (the proton's relay: none; the surface: α-cristobalite SiO₂(101) with 4.9 F per nm²; the site: 1; the bond: to *O (a back bond); the atom's end groups: F₂; the atom's bonds to the solid: 2; the earlier steps: 1 × HF)", "what_changes": "the etchant", "here": "NF₃"}, {"series": "A molecule breaks one of a surface atom's bonds (the etchant: NF₃; the proton's relay: none; the atom's end groups: F₂; the atom's bonds to the solid: 2; the earlier steps: 1 × HF; the kind of bond: one to the solid)", "what_changes": "the surface and its site", "here": "α-cristobalite SiO₂(101) with 4.9 F per nm²; site 1; (*O)₂SiF₂; bond to *O (a back bond)"}, {"series": "A molecule breaks one of a surface atom's bonds (the etchant: NF₃; the proton's relay: none; the surface: α-cristobalite SiO₂(101) with 4.9 F per nm²; the site: 1; the atom's end groups at first: F; the kind of bond: one to the solid; the earlier steps' gas: HF)", "what_changes": "the number of earlier steps on that atom", "here": "1, (*O)₂SiF₂, bond to *O (a back bond)"}], "method": {"slab": "The slab was cut from the bulk crystal, with two sheets of tetrahedra. Its lowest layers are held at the bulk's places, and their cut bonds are capped with H. Its top was annealed with the learned potential PET-MAD-S 1.6, and r²SCAN+rVV10 then chose among several forms. For this record DFT relaxed all but the 40 held atoms of the slab's 106 (Si₃₂H₉O₅₆F₉), in a periodic cell of 12.86 by 12.86 Å at 99° (1.63 nm²) that is 22.5 Å high. The cell's sides and the held atoms' places were set beforehand, with our DFT code, another plane-wave PAW code.", "dft": "Plane-wave PAW DFT in VASP 6.6.1, with a cutoff of 500 eV, the Γ point alone, Gaussian smearing of 0.01 eV and a dipole correction. Each gas is one molecule in a box, at the same cutoff. The PAW datasets are VASP's F_GW_new, H_GW, N_GW_new, O_GW_new and Si, whose projectors are applied in real space on slabs. Structures were converged on r²SCAN+rVV10's own forces, to 0.03 eV/Å unless a doubt says otherwise, by our optimiser, in which a learned potential only chooses the next point. Each energy is then a single point from a fresh start, with its total moment held at a whole number. Where a closed shell on a slab had orbitals that polarise easily, or a narrow gap, a start with opposed moments was tried too, and a triplet if that won, if the gap was narrow or, in r²SCAN+rVV10, if one atom had filled and empty levels close together. A molecule with a small gap was tried at other total moments. Other methods began from r²SCAN+rVV10's moments, and on a slab kept an open shell's total. The lowest state is given, and that search can miss a lower one. The values in HSE06-D3(BJ), rev-vdW-DF2 and RPBE are such single points on r²SCAN+rVV10's structures, and not those methods' own minima or saddles. RPBE has no dispersion term, so can put a state that dispersion binds, as it does a large adsorbed molecule, far too high. Short launches in RPBE start each run, seed its spins, and print the charges of r²SCAN+rVV10's orbitals, which they then hold still. Their energies and forces, of which VASP can warn, aren't used. HSE06's exact exchange is on VASP's coarser grid (PRECFOCK = Fast), which by an estimate puts about 1% of such cases off by 0.02 to 0.05 eV, or over 10% of a small value.", "search": "Paths were searched with the potential PET-MAD (PET-MAD-S 1.6, learned from r²SCAN without spin), with D3(BJ) added. From 2 choices of reacting atoms it relaxed 144 poses with the bonds half made, tried to climb from 20 of them to saddles, and drove the bonds from 10 other starts, and found 9 paths, repeats included. 2 of the lowest paths were then tried in DFT. The record gives one that runs downhill from the gas if there is one, and otherwise the lowest, preferring those without side reactions. Each saddle has a negative curvature in DFT, and was followed down on both sides. A lower path, or another reaction altogether, may exist. Any barrier between the gas and the path's start wasn't searched for in DFT. Beside those counts, a second search from 40 new starts, with another learned potential, offered DFT no further path. Paths that begin after some other reaction were refused. That was so for 2 of the first search's tries, so another reaction may come first. The lowest product was also sought by a second search, from new starts.", "clusters": "A value “on a cluster” is the slab's in HSE06-D3(BJ), plus the named method's less HSE06-D3(BJ)'s on H4F5NO2Si2, which is cut from each structure around the reacting atoms, with H on its 4 cut bonds. A gas is its own cluster. Those runs are PySCF's, all-electron and scalar-relativistic (X2C), with density fitting and no counterpoise correction. The functionals are in x2c-TZVPPall with added diffuse functions, and the VV10 and rVV10 terms are evaluated on densities that were converged without them. CCSD(T) is on restricted Hartree–Fock orbitals in x2c-TZVPPall, with a frozen core, and without the empty natural orbitals that MP2 and HSE06 hardly fill. MP2 adds those orbitals and the step to x2c-QZVPPall with diffuse functions, without extrapolating. Whatever the cluster leaves out, such as most of a molecule's binding by dispersion, stays the hybrid's. As a test of the cut, the change from r²SCAN+rVV10 to HSE06-D3(BJ) in the reaction energy differs by 0.13 eV between cluster and slab, or 103% of that value. In six steps of deposition, ωB97M-V's values on a cluster lay a mean 0.07 eV (6%) from its values on the whole slab in our DFT code, mostly binding more, and 0.19 eV (25%) for one adsorption.", "zero_point_terms": "They are harmonic, from the vibrations of 10 atoms at and around the reacting bonds, with all the others held. DFT's are from central differences of 0.03 Å, which soften the turning of an X–H, so that a free H₂'s or HF's reads up to about 200i cm⁻¹. "}, "known_errors": ["Where 17 saddles from the same search were set against experiments, mostly for small molecules on silicon and metals, r²SCAN+rVV10's energy from the gas was off by 0.38 eV on average (70% of their mean size), and too low in 16. Against seven measured activation energies of eliminations from silanes, halodisilanes and germanes in the gas, r²SCAN+rVV10 with zero-point terms was off by 0.18 eV on average (8%), and missed our mark on the changes between like reactions (0.28 eV off, or about 100% of their mean size). On those molecules ωB97M-V (7%) and CCSD(T) (5%) met our marks. The highest step of one atom's removal didn't predict the measured activation energies of eight whole etches of Si and SiO₂, and missed our mark. Three of those, all by halogens or their atoms, had a stage for which no path to a stable product was found, and the other five were off by 0.8 eV on average (about 80%). These checks, and any counts of repeated searches, are from calculations in our DFT code, another code. The quickest 26 of 28 steps that were searched afresh in both codes had the same sort of outcome, though in one a search found only a part of the path. Their r²SCAN+rVV10 barriers and other energies differed by a mean 0.018 eV (under 2%), and by at most 0.05 eV but for two reaction energies (0.13 and 0.28 eV), whose searches probably found different products. The other 2 weren't compared.", "In a random 44 steps with a whole barrier, a harder search from another seed moved that by a mean 0.04 eV (3%), and lowered no highest saddle by over 0.05 eV, but in two it found only a barrier 0.3 or 0.5 eV (5 or 48%) higher. Of eight with a partial or stray path, it lowered one by 1.05 eV (75% of those barriers' mean). Of 11 with no barrier, it gave a saddle in one. ", "Energies are electronic ones, extrapolated to no smearing, with no zero-point, thermal or entropy terms and no spin–orbit coupling. They hold for this slab and coverage, and the slab's size wasn't varied for this case.", "A surface that earlier steps prepared may not be in its lowest form. "], "doubts": ["In this step both of the molecule's halves form new bonds. A step in which one atom is taken and the rest escapes as a radical wasn't searched, and may be easier.", "Some of these results are doubtful; see the notes after them."], "reacting_bonds": {"mechanism_searched": "The reacting Si atom gains F, and the O atom from which it parts gains NF₂.", "site_and_mechanism": "directly", "bonds_to_form": ["Si81–F108", "O85–N107"], "bonds_to_break": ["F108–N107", "Si81–O85"]}, "outcome": "One saddle was found on the path.", "values": [{"quantity": "barrier", "definition": "The energy of the saddle less that of the path's start.", "eV": {"r²SCAN+rVV10": 1.92, "CCSD(T) on a cluster": null, "HSE06-D3(BJ)": 2.49, "rev-vdW-DF2": 1.8, "RPBE": 1.99, "ωB97M-V on a cluster": null}, "agreement": "The slab's 3 methods with dispersion span 0.69 eV, or 36% of r²SCAN+rVV10's value.", "zero_point_term_to_add_eV": {"r²SCAN+rVV10": -0.04}}, {"quantity": "saddle's energy from the gas", "definition": "The energy of the saddle less that of the reactants apart. It's negative where the saddle lies below the gas's level.", "eV": {"r²SCAN+rVV10": 1.68, "CCSD(T) on a cluster": null, "HSE06-D3(BJ)": 2.35, "rev-vdW-DF2": 1.62, "RPBE": 2.19, "ωB97M-V on a cluster": null}, "agreement": "The slab's 3 methods with dispersion agree on the sign, and span 0.73 eV, or 43% of r²SCAN+rVV10's value. RPBE, without dispersion, has the same sign as r²SCAN+rVV10.", "zero_point_term_to_add_eV": {"r²SCAN+rVV10": -0.02}}, {"quantity": "reverse barrier", "definition": "The energy of the saddle less that of the path's end.", "eV": {"r²SCAN+rVV10": 1.55, "CCSD(T) on a cluster": null, "HSE06-D3(BJ)": 2.01, "rev-vdW-DF2": 1.35, "RPBE": 1.17, "ωB97M-V on a cluster": null}, "agreement": "The slab's 3 methods with dispersion span 0.66 eV, or 43% of r²SCAN+rVV10's value.", "zero_point_term_to_add_eV": {"r²SCAN+rVV10": -0.06}}, {"quantity": "largest rise", "definition": "Each method's own largest rise from one state to a later one, between the reactants and the products, among the states that it calculated. In r²SCAN+rVV10 it's from the path's start to the saddle.", "eV": {"r²SCAN+rVV10": 1.92, "CCSD(T) on a cluster": null, "HSE06-D3(BJ)": 2.49, "rev-vdW-DF2": 1.8, "RPBE": 2.19, "ωB97M-V on a cluster": null}, "agreement": "The slab's 3 methods with dispersion span 0.69 eV, or 36% of r²SCAN+rVV10's value.", "zero_point_term_to_add_eV": {"r²SCAN+rVV10": -0.04}}, {"quantity": "adsorption energy", "definition": "The energy of the path's start less that of the reactants apart. It's negative where the gas binds, before it reacts. Only places near the reacting sites were searched.", "eV": {"r²SCAN+rVV10": -0.24, "CCSD(T) on a cluster": -0.14, "HSE06-D3(BJ)": -0.14, "rev-vdW-DF2": -0.17, "RPBE": 0.2, "ωB97M-V on a cluster": -0.15}, "agreement": "The slab's 3 methods with dispersion agree on the sign, and span 0.10 eV, or 42% of r²SCAN+rVV10's value. RPBE, without dispersion, has the opposite sign to r²SCAN+rVV10.", "zero_point_term_to_add_eV": {"r²SCAN+rVV10": 0.02}}, {"quantity": "reaction energy", "definition": "The energy of the path's end less that of the reactants apart. It's negative where the step releases energy. The product is the minimum in which this path ends, and may not be the lowest.", "eV": {"r²SCAN+rVV10": 0.13, "CCSD(T) on a cluster": 0.23, "HSE06-D3(BJ)": 0.34, "rev-vdW-DF2": 0.27, "RPBE": 1.02, "ωB97M-V on a cluster": 0.28}, "agreement": "The slab's 3 methods with dispersion agree on the sign, and span 0.21 eV, or 162% of r²SCAN+rVV10's value. RPBE, without dispersion, has the same sign as r²SCAN+rVV10.", "zero_point_term_to_add_eV": {"r²SCAN+rVV10": 0.04}}, {"quantity": "reaction energy to the lowest product found", "definition": "The same equation's energy, to the lowest product of a separate search over sites and conformers, which a learned potential proposed and DFT relaxed. No path to that product was calculated. This case's series take this value. Its route or site: directly. In it O78 is bonded to N107 and Si54; Si81 is bonded to F105, F108, F101 and O85; N107 is bonded to O78, F109 and F110; F108 is bonded to Si81.", "eV": {"r²SCAN+rVV10": -0.66, "HSE06-D3(BJ)": -0.41, "rev-vdW-DF2": -0.52, "RPBE": 0.19}, "agreement": "The slab's 3 methods with dispersion agree on the sign, and span 0.25 eV, or 38% of r²SCAN+rVV10's value. RPBE, without dispersion, has the opposite sign to r²SCAN+rVV10."}], "rate_constants": {"about": "log₁₀ of rates in s⁻¹ over one saddle at one site, by harmonic transition-state theory. Each takes its method's energies, and r²SCAN+rVV10's quantum vibrations of the atoms that the zero-point terms cover, with those under 50 cm⁻¹ raised to that. The spread is that of the methods with dispersion. It isn't the whole error, since tunnelling, other paths, anharmonic motion and the other atoms' entropy are left out. None is given where a barrier is too low for the theory, or from a molecule that the method binds by under 3kT. They haven't been checked against measurements, and aren't rates of growth or etching.", "tables": [{"of": "From the gas over the saddle. It's for a free site and an ideal gas at 1 Torr, and holds while adsorbed molecules mostly desorb again. None is given where they would mostly fill the site.", "rates": [{"celsius": 25, "log10_per_second": {"r²SCAN+rVV10": -26.9, "HSE06-D3(BJ)": -38.2, "rev-vdW-DF2": -26.0, "RPBE": -35.5}, "spread_in_decades": 12.2}, {"celsius": 250, "log10_per_second": {"r²SCAN+rVV10": -14.5, "HSE06-D3(BJ)": -20.9, "rev-vdW-DF2": -13.9, "RPBE": -19.3}, "spread_in_decades": 7.0}, {"celsius": 600, "log10_per_second": {"r²SCAN+rVV10": -7.6, "HSE06-D3(BJ)": -11.5, "rev-vdW-DF2": -7.3, "RPBE": -10.5}, "spread_in_decades": 4.2}]}, {"of": "From the path's start over the saddle. The molecule can desorb instead, so this doesn't rank gases by how readily they react.", "rates": [{"celsius": 25, "log10_per_second": {"r²SCAN+rVV10": -20.2, "HSE06-D3(BJ)": -29.7, "rev-vdW-DF2": -18.0, "RPBE": null}, "spread_in_decades": 11.7}, {"celsius": 250, "log10_per_second": {"r²SCAN+rVV10": -6.4, "HSE06-D3(BJ)": null, "rev-vdW-DF2": -5.2, "RPBE": null}}]}, {"of": "Backwards from the path's end over the saddle.", "rates": [{"celsius": 25, "log10_per_second": {"r²SCAN+rVV10": -12.3, "HSE06-D3(BJ)": -20.1, "rev-vdW-DF2": -8.9, "RPBE": -5.8}, "spread_in_decades": 11.2}, {"celsius": 250, "log10_per_second": {"r²SCAN+rVV10": -1.2, "HSE06-D3(BJ)": -5.6, "rev-vdW-DF2": 0.7, "RPBE": 2.5}, "spread_in_decades": 6.3}, {"celsius": 600, "log10_per_second": {"r²SCAN+rVV10": 4.7, "HSE06-D3(BJ)": 2.1, "rev-vdW-DF2": 5.9, "RPBE": 6.9}, "spread_in_decades": 3.8}]}]}, "notes": ["CCSD(T) on a cluster gave no energy for the saddle. A closed shell or a doublet on the cluster can't stand for the slab's spin.", "ωB97M-V on a cluster gave no energy for the saddle. A closed shell or a doublet on the cluster can't stand for the slab's spin."], "states": {"about": "All of these are r²SCAN+rVV10's, unless a key names another method. An atom's number is its place in the cell, and a bonded neighbour is any atom within about 1.3 times the sum of the covalent radii, which at a saddle can be a mere contact. Energies count from the surface before the step, with any arriving gas far away. An imaginary wavenumber is from DFT's curvature along a direction that the optimiser's model gave, so its size is roughly a lower limit. An atom's moment is that within its Voronoi cell. A slab's gap and edges are those of the whole thin slab at its k-points, surface states and underside included, so they aren't the material's own. Where a molecule has no bound empty level, its LUMO is a state of its box. The dipole is the whole cell's, and is positive where its positive end is on top. Bader's charges are from VASP's smooth valence density, in basins that critic2 found, and in tests lay up to 0.23 e from those of our DFT code (about 6% of Si's, and 10% of H's). ", "in_order": [{"state": "the surface before the step", "is": "a minimum", "lengths_Å": {"Si81–O85": 1.6}, "bonded_neighbours_Å": {"Si81": "F101 1.57, F105 1.58, O78 1.59, O85 1.60", "O85": "Si81 1.60, Si61 1.61"}, "bader_charges_e": {"Si81": 3.28, "O85": -1.62}, "gap_eV": {"r²SCAN+rVV10": 6.99, "HSE06-D3(BJ)": 8.18}, "band_edges_from_the_vacuum_eV": {"r²SCAN+rVV10": {"highest_filled": -9.26, "lowest_empty": -2.27}, "HSE06-D3(BJ)": {"highest_filled": -10.19, "lowest_empty": -2.01}}, "dipole_e_Å": -0.99, "angles_deg": {"Si81–O85–Si61": 148}}, {"state": "the arriving gas", "is": "a molecule of NF₃", "lengths_Å": {"F108–N107": 1.38}, "bonded_neighbours_Å": {"N107": "F110 1.38, F109 1.38, F108 1.38", "F108": "N107 1.38"}, "bader_charges_e": {"N107": 0.9, "F108": -0.3}, "homo_lumo_gap_eV": {"r²SCAN+rVV10": 8.01, "HSE06-D3(BJ)": 9.67}}, {"state": "the path's start", "is": "a minimum", "energy_eV": -0.24, "lengths_Å": {"Si81–F108": 3.98, "O85–N107": 3.36, "F108–N107": 1.39, "Si81–O85": 1.6}, "bonded_neighbours_Å": {"Si81": "F101 1.57, F105 1.58, O78 1.60, O85 1.60", "O85": "Si81 1.60, Si61 1.61", "N107": "F109 1.38, F110 1.38, F108 1.39", "F108": "N107 1.39"}, "bader_charges_e": {"Si81": 3.28, "O85": -1.62, "N107": 0.89, "F108": -0.3, "sum over the atoms from the gas": 0.0}, "gap_eV": {"r²SCAN+rVV10": 6.99, "HSE06-D3(BJ)": 8.2}, "dipole_e_Å": -0.99}, {"state": "the saddle", "is": "a saddle", "energy_eV": 1.68, "lengths_Å": {"Si81–F108": 1.68, "O85–N107": 2.44, "F108–N107": 2.35, "Si81–O85": 1.69}, "angles_deg": {"N107–F108–Si81": 103, "O85–Si81–F108": 88, "F108–N107–O85": 58, "Si81–O85–N107": 99}, "bonded_neighbours_Å": {"Si81": "F101 1.60, F105 1.63, F108 1.68, O85 1.69, O78 1.71", "O85": "Si61 1.61, Si81 1.69", "N107": "F109 1.30, F110 1.30", "F108": "Si81 1.68"}, "bader_charges_e": {"Si81": 3.3, "O85": -1.44, "N107": 0.9, "F108": -0.81, "sum over the atoms from the gas": -0.37}, "moments_muB": {"cell": 0.0, "N107": 0.34, "O85": -0.2, "O78": -0.16}, "gap_eV": {"r²SCAN+rVV10": 0.4, "HSE06-D3(BJ)": 0.94}, "dipole_e_Å": -0.74}, {"state": "the path's end", "is": "a minimum", "energy_eV": 0.13, "lengths_Å": {"Si81–F108": 1.56, "O85–N107": 1.39, "F108–N107": 2.91, "Si81–O85": 3.13}, "bonded_neighbours_Å": {"Si81": "F108 1.56, F101 1.56, F105 1.58, O78 1.61", "O85": "N107 1.39, Si61 1.66", "N107": "F110 1.39, F109 1.41, O85 1.39", "F108": "Si81 1.56"}, "bader_charges_e": {"Si81": 3.28, "O85": -0.94, "N107": 0.74, "F108": -0.82, "sum over the atoms from the gas": -0.71}, "gap_eV": {"r²SCAN+rVV10": 6.26, "HSE06-D3(BJ)": 7.52}, "dipole_e_Å": -1.2}]}, "structures": {"about": "Positions in Å of the reacting groups and the atoms that hold them, with the vacuum along +z. The minima and saddles are r²SCAN+rVV10's. The slab is periodic in its plane, so two bonded atoms may be printed a cell apart.", "the path's start": "Si61 7.44 13.99 11.81; O78 3.81 13.30 12.40; Si81 4.98 13.20 13.48; O85 6.45 13.28 12.85; F101 4.81 14.36 14.52; F105 4.84 11.83 14.25; N107 8.94 12.30 14.89; F108 8.05 11.26 15.12; F109 9.86 12.10 15.89; F110 8.23 13.39 15.37", "the saddle": "Si61 7.36 14.01 11.82; O78 4.02 13.50 12.32; Si81 4.91 13.19 13.75; O85 6.36 13.38 12.92; F101 4.36 14.52 14.46; F105 4.20 11.73 13.91; N107 7.77 14.08 14.79; F108 5.82 12.82 15.12; F109 8.27 13.17 15.57; F110 7.20 14.95 15.58", "the path's end": "Si61 7.68 14.19 11.69; O78 3.79 13.02 12.50; Si81 4.13 12.25 13.88; O85 6.77 13.67 12.98; F101 3.69 13.17 15.06; F105 3.32 10.90 13.94; N107 7.48 14.00 14.13; F108 5.60 11.79 14.13; F109 8.01 12.77 14.57; F110 6.46 14.22 15.05"}, "notes_on_the_results": {"doubts": ["The single point of the saddle, whose energy is the one used, lies 0.08 eV below the run that made its structure, so the two are probably in different electronic states."]}, "run_times": ["search for the lowest product with the learned potential PET-MAD and D3(BJ), 3 runs (106 to 110 atoms): 309 to 1,037 s each on 16 vCPUs (AMD EPYC, Intel Xeon).", "relaxations with the learned potential PET-MAD and D3(BJ) (106 atoms): 180 s on 8 vCPUs (Intel Xeon).", "search for the step's paths with the learned potential PET-MAD and D3(BJ) (110 atoms): 6,727 s on 16 vCPUs (AMD EPYC).", "starts for a second search with the learned potential PET-MAD and D3(BJ) (110 atoms): 377 s on 8 vCPUs (AMD EPYC).", "searches for saddles and their ends with a learned potential, and not DFT (110 atoms): 154 s on one shared H100.", "first guesses at the step's saddles with the learned potential PET-MAD and D3(BJ) (110 atoms): 317 s on 16 vCPUs (Intel Xeon).", "relaxations with a learned potential, and not DFT (110 atoms): 21 s on one shared H100.", "checks of the proposed structures with the learned potential PET-MAD and D3(BJ) (110 atoms): 17 s on 8 vCPUs (AMD EPYC).", "single points of a molecule or a capped cluster in HSE06-D3(BJ), ωB97M-V, r²SCAN+rVV10, in a triple-zeta basis, in PySCF, 4 runs (4 to 14 atoms): 16 to 134 s each on 8 vCPUs (AMD EPYC, Intel Xeon).", "CCSD(T) of a molecule or a capped cluster in a triple-zeta basis, with MP2 in a quadruple-zeta one, in PySCF, 2 runs (4 to 10 atoms): 25 to 84 s each on 8 vCPUs (AMD EPYC).", "CCSD(T) of a molecule or a capped cluster in a triple-zeta basis, with MP2 in a quadruple-zeta one, in PySCF, 2 runs (14 atoms): 1,059 to 1,129 s each on 16 vCPUs (AMD EPYC)."]}